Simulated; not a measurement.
{"formula": "Pd8Bi2P", "space_group": "Immm", "property": "Bader charges", "method": {"name": "r²SCAN, with Bader's analysis of the density", "program": "our DFT code", "known_error": "In our tests on over 100 crystals, our DFT code's and VASP's mean charges of an element differed by 0.01 e in the median, and by about 0.3 e at most, in perchlorates, where our DFT code's match a calculation with all the electrons."}, "notes": ["Sites are numbered by element in the order of the structure's list, and are given only where an element's atoms differ by 0.05 e or more.", "A Bader charge is not an oxidation state: in a salt it's usually smaller, and in an alloy it also counts how the atoms share the space.", "Our own script averages the atoms' charges, and gives any maximum of the density on a bond between two like atoms of a non-metal or metalloid to those atoms.", "Electrons between the atoms, as in an electride, count as an atom's unless the density has a maximum there.", "The values leave out spin–orbit coupling."], "structure": {"cell": {"a": 4.589, "b": 5.853, "c": 13.841}, "sites": [["Pd", "4g", 0, 0.2308, 0], ["Pd", "4i", 0, 0, 0.1957], ["Pd", "8l", 0, 0.2466, 0.3768], ["Bi", "4j", 0.5, 0, 0.3215], ["P", "2b", 0, 0.5, 0.5]], "relaxed_in": "r²SCAN", "starting_structure": "a calculated one from the Alexandria database"}, "values": {"mean_charges_e": {"Pd": -0.16, "Bi": 0.57, "P": 0.16}, "charges_of_unlike_sites_e": {"Pd1": -0.09, "Pd2": -0.22, "Pd3": -0.17}, "mean_basin_volumes_Å3": {"Pd": 16.8, "Bi": 19.5, "P": 12.2}}, "ground_state": {"method": "r²SCAN", "program": "our DFT code", "energy_above_hull_meV_per_atom": 43, "magnetic_order": "none"}, "run_times": {"this_property": ["Our DFT code, r²SCAN single point with Bader charges (11 atoms, 480 k-points): 62 s on 4 vCPUs (Intel Xeon)."]}}